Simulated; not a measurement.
{"formula": "Sc2Au3Zn5", "space_group": "Cmc2_1", "property": "relaxed structure and formation energy", "method": {"name": "r²SCAN", "program": "our DFT code", "known_error": "On alloys and other crystals with few anions or none in our tests, it missed measured formation enthalpies by 0.05 eV per atom and volumes by 1.5% on average. Its competing phases and elements may have used any of our builds. Put on one zero, their energies agreed within 0.13 meV per atom in nine of ten, but about one magnetic run in fifty ended in another state."}, "notes": ["A learned potential took the relaxation's first steps, and DFT finished it. No distortion of lower symmetry was looked for, except any that an order of spins or orbitals brings, so the crystal may be unstable against one.", "The values with spin–orbit coupling rest on a further run, with no atom moved. All the others leave it out. In our tests on six compounds, our DFT code and VASP differed by 0.01 eV per atom on average in the coupling's effect on the formation energy.", "The hull is built from a list of measured and predicted phases of these elements, in the same method. Most of those were relaxed by a learned potential and then loosely by DFT, which in a few left the potential's cell as it was.", "In our tests the cohesive energies of 22 transition metals missed by 0.4 eV per atom on average, and a compound carries its elements' errors in proportion.", "The states at the Fermi level are averaged over about 0.1 eV.", "A label such as Sc1 counts that element's sites, in the structure's order.", "The formation energy is relative to hcp Sc (ferromagnetic in r²SCAN, unlike the real metal; the moments lower that metal by about 40 meV per Sc atom), fcc Au and hcp Zn.", "Our list of phases has no other structure of this formula, so none was compared."], "caution": "Some of these results are doubtful; see the notes after them.", "values": {"formation_energy_eV_per_atom": -0.458, "energy_above_hull_meV_per_atom": 41, "cohesive_energy_eV_per_atom": 3.03, "band_gap_eV": 0.0, "states_at_fermi_level_per_eV_per_atom": 0.38, "unenhanced_sommerfeld_coefficient_mJ_per_K2_per_mol_of_atoms": 0.9, "density_g_per_cm3": 9.71, "volume_Å3_per_atom": 17.24, "magnetic_order": "none", "formation_energy_with_spin_orbit_eV_per_atom": -0.48, "band_gap_with_spin_orbit_eV": 0.0, "states_at_fermi_level_with_spin_orbit_per_eV_per_atom": 0.38, "dimensions_of_bonding": 3, "is_polar": true, "nearest_neighbours_Å": {"Zn–Zn": 2.49, "Au–Zn": 2.53, "Sc–Au": 2.84, "Sc–Zn": 2.85}, "neighbours": {"Sc1": "5 Au (1 at 2.84, 2 at 2.99 and 2 at 3.02 Å), 8 Zn at 3.03 to 3.29 Å and 2 Sc at 3.42 Å", "Sc2": "10 Zn at 2.85 to 3.46 Å and 5 Au (2 at 2.88, 2 at 3.14 and 1 at 3.17 Å)", "Au1": "6 Zn at 2.58 to 2.83 Å and 3 Sc (1 at 2.84 and 2 at 2.88 Å)", "Au2": "7 Zn at 2.57 to 2.65 Å and 3 Sc (2 at 3.14 and 1 at 3.17 Å)", "Au3": "5 Zn at 2.53 to 2.62 Å and 4 Sc (2 at 2.99 and 2 at 3.02 Å)", "Zn1": "6 Zn (1 at 2.49 and 5 at 3.16 to 3.43 Å), 3 Au (2 at 2.60 and 1 at 2.62 Å) and 4 Sc (2 at 3.07 and 2 at 3.46 Å)", "Zn2": "4 Au (1 at 2.58 and 3 at 2.65 Å), 5 Zn (1 at 2.73, 2 at 2.91 and 2 at 3.12 Å) and 3 Sc (1 at 2.96 and 2 at 3.12 Å)", "Zn3": "4 Zn (1 at 2.49, 1 at 2.73 and 2 at 3.12 Å), 3 Au (2 at 2.57 and 1 at 2.60 Å) and 3 Sc (2 at 2.85 and 1 at 2.99 Å)", "Zn4": "4 Au (1 at 2.56, 1 at 2.63 and 2 at 2.83 Å), 5 Zn (1 at 2.65, 2 at 2.91 and 2 at 3.16 Å) and 3 Sc (1 at 2.92 and 2 at 3.29 Å) [distorted cuboctahedron]", "Zn5": "4 Au (1 at 2.53, 2 at 2.59 and 1 at 2.62 Å), 1 Zn at 2.65 Å and 5 Sc (2 at 3.03, 1 at 3.08 and 2 at 3.17 Å)"}, "shortest_distances_of_other_pairs_Å": {"Au–Au": 3.99}, "lowest_mixture_of_other_formulas": [{"formula": "Sc2Zn17", "space_group": "R-3m", "share_of_atoms": 0.524, "formation_energy_eV_per_atom": -0.212, "structure_is_by_analogy": true}, {"formula": "ScAu2", "space_group": "I4/mmm", "share_of_atoms": 0.434, "formation_energy_eV_per_atom": -0.874, "structure_is_from": "the Materials Project"}, {"formula": "AuZn3", "space_group": "Pm-3n", "share_of_atoms": 0.041, "formation_energy_eV_per_atom": -0.18, "structure_is_from": "the Materials Project"}], "energy_above_that_mixture_meV_per_atom": 41}, "structure": {"cell": {"a": 4.376, "b": 23.717, "c": 6.645}, "sites": [["Sc", "4a", 0, 0.0172, 0], ["Sc", "4a", 0, 0.3159, 0.1269], ["Au", "4a", 0, 0.1112, 0.7356], ["Au", "4a", 0, 0.2784, 0.6694], ["Au", "4a", 0, 0.4524, 0.7872], ["Zn", "4a", 0, 0.1045, 0.342], ["Zn", "4a", 0, 0.2006, -0.0439], ["Zn", "4a", 0, 0.2094, 0.3661], ["Zn", "4a", 0, 0.3791, 0.5044], ["Zn", "4a", 0, 0.4449, 0.1813]], "relaxed_in": "r²SCAN", "before_relaxation": {"source": "a calculated one from the Alexandria database", "space_group": "Cmc2_1", "cell": {"a": 4.435, "b": 24.566, "c": 6.546}, "sites": [["Sc", "4a", 0, 0.0231, 0], ["Sc", "4a", 0, 0.3044, 0.2181], ["Au", "4a", 0, 0.12, 0.7565], ["Au", "4a", 0, 0.2773, 0.7415], ["Au", "4a", 0, 0.4637, 0.7931], ["Zn", "4a", 0, 0.095, 0.3657], ["Zn", "4a", 0, 0.1966, 0.0326], ["Zn", "4a", 0, 0.1995, 0.4423], ["Zn", "4a", 0, 0.3776, 0.56], ["Zn", "4a", 0, 0.4348, 0.1867]]}}, "notes_on_the_results": {"notes": ["The crystal's relaxation moved far from the starting structure.", "No lower state came from starting with parallel or opposed spins."]}, "run_times": {"relaxation_and_ground_state": ["The learned potential PET-MAD, first guess at the structure, which DFT may not use (20 atoms): 16 s on 4 vCPUs (AMD EPYC).", "Our DFT code, r²SCAN single point, 2 runs (20 atoms): 52 s (120 k-points, light settings) and 60 s (36 k-points, spin-polarised) on 4 vCPUs (Intel Xeon).", "Our DFT code, r²SCAN single point, 10 runs: from 14 s (20 atoms, 192 k-points, light settings) to 3.4 min (40 atoms, 96 k-points, spin-polarised, light settings) on 16 vCPUs, summing to 8.2 min.", "Our DFT code, r²SCAN relaxation (20 atoms, 120 k-points, 9 steps): 83 s on 16 vCPUs (Intel Xeon).", "Our DFT code, r²SCAN single point with band energies (20 atoms, 162 k-points, bands at 125 k-points): 46 s on 16 vCPUs (Intel Xeon).", "Our DFT code, r²SCAN single point with density of states (20 atoms, 100 k-points, 800-point k-mesh for the density of states): 38 s on 16 vCPUs (Intel Xeon).", "Our DFT code, r²SCAN+SOC single point with density of states (20 atoms, 100 k-points, 800-point k-mesh for the density of states): 2.3 min on 16 vCPUs (AMD EPYC).", "Together these used 3.7 vCPU-hours."]}}